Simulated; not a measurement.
{"formula": "ScSBr", "space_group": "Pmmn", "property": "orbital make-up of the electronic states", "method": {"name": "r²SCAN+rVV10, with Löwdin's projections of the states", "program": "our DFT code", "known_error": "In our tests on 61 crystals, our DFT code and VASP agreed within 0.05 eV on a centre and 1 point on a share nine times in ten, but another choice of orbitals often changes a share by 10 to 60% of itself, and typically moves a centre by 0.1 eV, or by 0.3 for an early metal's d and 0.7 for a metal's p."}, "notes": ["Our DFT code projects the states on free atoms' orbitals, made orthogonal by Löwdin's method, and our own script averages over energy, so counts and shares are approximate.", "A shell's centre is the mean energy of the middle 80% of its filled states, over all its element's atoms, and its marks are the means around their 10% and 90% points. Its count includes its share of the bonds, so a formally empty shell has one too.", "Energies are from the valence-band top, and states are counted down to −17 eV. A shell may have gaps between its marks, so its centre is a mean and needn't be a level. Weight in a distant band can pull a mark far out, and the centre too.", "The shares of the highest filled and the lowest empty state are means over any states that are degenerate with them. Those within 0.3 eV can differ, since a flatter band nearby can outweigh that state.", "The rest of the states lies in shells that aren't named, such as most elements' outer s, or in no orbital, as between the atoms. Most metals' empty p shells aren't projected on, so their neighbours' counts and shares take in part of that weight.", "The d shell of Sc is wide enough to take in part of the neighbours' states, so its weight in the filled states can be too high.", "These states are calculated without spin–orbit coupling, which would split Br 4p.", "The remaining notes are on the crystal's structure and ground state.", "The gap in r²SCAN+rVV10 is typically 20 to 30% too narrow, by our tests."], "structure": {"origin_choice": 2, "cell": {"a": 3.755, "b": 5.094, "c": 7.941}, "sites": [["Sc", "2a", 0.25, 0.25, 0.1286], ["S", "2b", 0.25, 0.75, 0.093], ["Br", "2b", 0.25, 0.75, 0.6358]], "relaxed_in": "r²SCAN+rVV10", "starting_structure": "a calculated one, made by putting other elements into a structure from the Materials Project or the Crystallography Open Database and relaxing it with the learned potential PET-OMat"}, "values": {"filled_shells": {"Sc 3d": {"electrons_per_atom": 1.6, "centre_eV": null, "lower_mark_eV": null, "upper_mark_eV": -1.1}, "S 3p": {"electrons_per_atom": 4.8, "centre_eV": -1.98, "lower_mark_eV": -3.5, "upper_mark_eV": -0.6}, "Br 4p": {"electrons_per_atom": 5.4, "centre_eV": -1.98, "lower_mark_eV": -3.2, "upper_mark_eV": -0.8}}, "shares_within_0.3_eV_of_the_valence_band_top_percent": {"S 3p": 57, "Br 4p": 37, "Sc 3d": 5, "the rest": 1}, "shares_within_0.3_eV_of_the_conduction_band_bottom_percent": {"Sc 3d": 84, "S 3p": 6, "Br 4p": 5, "the rest": 5}, "shares_of_the_highest_filled_state_percent": {"S 3p": 68, "Br 4p": 28, "Sc 3d": 3, "the rest": 1}, "shares_of_the_lowest_empty_state_percent": {"Sc 3d": 82, "S 3p": 8, "Br 4p": 5, "the rest": 5}}, "ground_state": {"method": "r²SCAN+rVV10", "program": "our DFT code", "energy_above_hull_meV_per_atom": 0, "magnetic_order": "none"}, "notes_on_the_results": {"notes": ["Part of Sc 3d lies far down, among the s bands, which pull its lower mark down to −8.9 eV, and can pull its centre too, which comes out at −2.55 eV, so neither is given as a value."]}, "run_times": {"this_property": ["Our DFT code, r²SCAN+rVV10 single point with density of states (6 atoms, 140 k-points, 1,155-point k-mesh for the density of states): 10 s on 16 vCPUs (Intel Xeon)."]}}